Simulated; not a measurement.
{"formula": "CaSb2O4", "space_group": "C2/m", "property": "spin–orbit splittings at the band edges", "method": {"name": "r²SCAN with spin–orbit coupling", "program": "dft", "known_error": "In our tests on 11 semiconductors with no atom heavier than tellurium, r²SCAN's split-off energies were typically 5% under the measured ones (in Carrier and Wei, arXiv:cond-mat/0403409), while its gaps are usually too narrow, and its spin splittings have had only one test against measurement (Sakano et al., arXiv:1205.3005)."}, "notes": ["The bands, and so the gap, were made self-consistent with spin–orbit coupling, with no atom moved.", "The crystal has an inversion, which with time reversal keeps every level twofold, so no band's spins are split.", "Coordinates of k are in the reciprocal axes of the conventional cell.", "The remaining notes are on the crystal's structure and ground state.", "The gap in r²SCAN+rVV10 is typically 20 to 30% too narrow, by our tests."], "caution": "The crystal's structure or ground state is in some doubt; see the notes after the results.", "structure": {"cell": {"a": 18.975, "b": 4.083, "c": 5.958, "beta": 96.84}, "sites": [["Ca", "4i", 0.2413, 0, 0.2537], ["Sb", "4i", 0.0986, 0, 0.8411], ["Sb", "4i", 0.4127, 0, 0.708], ["O", "4i", 0.1007, 0, 0.1866], ["O", "4i", 0.2, 0, 0.8623], ["O", "4i", 0.3137, 0, 0.5929], ["O", "4i", 0.4046, 0, 0.0474]], "relaxed_in": "r²SCAN+rVV10", "starting_structure": "a guess, made by putting other elements into another crystal's structure, and relaxing or resizing it with learned potentials"}, "values": {"r²SCAN_gap_without_the_coupling_eV": 3.08, "r²SCAN_gap_with_the_coupling_eV": 3.06, "valence_top_at": "near k = (0.89, 0, 0.03)", "conduction_bottom_at": "near k = (0.03, 0.42, 0.49)", "valence_spin_splitting_meV": 0, "valence_spin_splitting_coefficient_α_eV_Å": 0, "conduction_spin_splitting_meV": 0, "conduction_spin_splitting_coefficient_α_eV_Å": 0}, "ground_state": {"method": "r²SCAN+rVV10", "program": "dft", "energy_above_hull_meV_per_atom": 16, "magnetic_order": "none"}, "notes_on_the_results": {"notes": ["Without the coupling, neither edge is a threefold level that lies clear of the other bands, so no split-off energy is given.", "The remaining notes are on the crystal's structure and ground state.", "Learned potentials relaxed some other structures of this formula and put them higher, and DFT didn't calculate them, so one may still be lower."]}, "run_times": {"this_property": ["r²SCAN single point (14 atoms, 48 k-points): 12 s on 4 vCPUs (AMD EPYC).", "r²SCAN single point (14 atoms, 200 k-points): 8 s on 16 vCPUs (AMD EPYC).", "r²SCAN single point with band energies (14 atoms, 48 k-points, bands at 94 k-points): 10 s on 16 vCPUs (AMD EPYC).", "r²SCAN single point with band energies, 2 runs (14 atoms, 48 k-points): 16 s (bands at 35 k-points) and 18 s (bands at 45 k-points) on 4 vCPUs (AMD EPYC).", "r²SCAN+SOC single point with band energies (14 atoms, 48 k-points, with a search for the band edges over many further k-points): 17 s on 16 vCPUs (AMD EPYC).", "Together these used 12 vCPU-minutes."]}}